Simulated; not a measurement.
{"formula": "MgZnSe2", "space_group": "I-42d", "property": "point defect", "of": {"defect": "Li on Zn's site"}, "method": {"name": "HSE06 supercell at one k-point, with the atoms held where r²SCAN+rVV10 left them after a search in PBEsol, and corrected for its size", "program": "VASP 6.6.1, with our DFT code for the band gap and the permittivities, and pydefect 0.10.1 for the correction", "known_error": "Only two deep acceptors' levels were checked, which were 0.06 and 0.13 eV deeper than measured; it binds localised holes less deeply than our study in r²SCAN, by up to 2 eV in the widest gaps."}, "notes": ["Charges from +1 to −1 were calculated, in a supercell of 48 atoms whose images lie 10.8 Å apart. There, at one mean-value k-point, away from Γ, VASP relaxed seven defect structures with PBEsol, and then, with r²SCAN+rVV10, the best at each charge that the defect held. A relaxation stops, often at its first step in the second functional, once it is predicted to gain under 4 meV more in the first or 8 meV in the second, and that gain is counted. One that runs out of steps may have up to 50 meV left. The size correction (after Kumagai and Oba) uses a static permittivity of 7.8 to 7.9 by axis.", "This Li has no valence electron left to give once the defect's charge is −1, so at +1 the further holes are on the host's atoms, some of which may have formed a new bond. Only the nearest neighbours are listed, so longer bonds may be left out.", "The remaining notes are on the crystal's structure and ground state.", "The gap in r²SCAN+rVV10 is typically 20 to 30% too narrow, by our tests."], "caution": "Some of these results are doubtful; see the notes after them.", "structure": {"cell": {"a": 5.8, "c": 11.514}, "sites": [["Mg", "4a", 0, 0, 0], ["Zn", "4b", 0, 0, 0.5], ["Se", "8d", 0.2657, 0.25, 0.125]], "relaxed_in": "r²SCAN+rVV10", "starting_structure": "a calculated one from the Alexandria database"}, "values": {"host_band_gap_eV": 3.06, "stable_charges": null, "transition_levels": [{"charges": "+1/-1", "above_valence_band_eV": null, "below_conduction_band_eV": null}]}, "ground_state": {"method": "r²SCAN+rVV10", "program": "our DFT code", "energy_above_hull_meV_per_atom": 25, "magnetic_order": "none"}, "notes_on_the_results": {"notes": ["VASP then ran HSE06 on three of the defect's structures and on the perfect cell, with the atoms held. Those are the states that were stable in r²SCAN or might become so, and the hybrid hasn't tested any other charge. The valence-band top is the perfect cell's highest level, moved by r²SCAN's step from its k-point to the true top, and the gap of 3.1 eV is HSE06's by our DFT code.", "As the Fermi level rises through the gap, the defect's charge seems to go from +1 to −1. (+1/−1) isn't settled: at a charge of 0, the study in r²SCAN, with self-interaction taken out, traps its hole, and the hybrid binds it less than that study does, and by under 0.6 eV if at all, on a structure from that study. Whatever that state's energy, the charges +1 and −1 cross 0.24 eV above the valence-band top and 2.82 eV below the conduction-band bottom, so the acceptor level is at least that deep. The charge of +1 may not be stable at all, since the state at a charge of 0 may lie lower.", "Counting from the valence-band top, the study from r²SCAN+rVV10's energies, in the same gap, has (0/−1) at 0.61 eV. That study's energy at a charge of 0 isn't plain r²SCAN's, whose self-interaction tends to spread a carrier. The trapped hole's energy is taken from its orbital, as calculated in the same structure without that carrier.", "At a charge of −1, it has 4 Se at 2.49 Å, where Zn had 4 Se at 2.45 Å. At a charge of +1, it has 4 Se at 2.38 to 2.56 Å, where Zn had 4 Se at 2.45 Å, and lies 0.5 Å off the site, and 2 Se atoms have moved 0.8 Å off their sites.", "With self-interaction taken out, the study in r²SCAN traps a hole 0.61 eV from the valence-band top, at a charge of 0. Methods can differ by half an eV or more on such a carrier, even on one structure.", "These further numbers aren't settled. A state at a charge of 0 isn't counted, since a carrier is bound less than in r²SCAN with its self-interaction taken out. If it is counted, then by HSE06's own states, at +1, 0 and −1, the metastable (0/−1) lies 0.18 eV above the valence-band top. The energy of so spread a hole depends on the cell. At its one k-point, the perfect crystal's highest filled level lies 0.09 eV below the valence-band top, and the hole gains up to 0.11 eV by exchange with itself.", "No starting structure put a second hole into the first one's distortion, so a state with two may lie lower than any here, which would deepen its level or add one.", "HSE06 often makes so wide a gap too narrow, by a few tenths of an eV or, in the widest, by over 2 eV, so levels may lie further from one edge or both than is given, and one just inside the true gap may be missed.", "Another form of this crystal is 1 meV per atom lower, so this one may be unstable to a distortion that this supercell can't hold."]}, "run_times": {"this_property": ["Our DFT code, r²SCAN single point, 2 runs (8 atoms): 7 s (75 k-points) and 12 s (200 k-points) on 4 vCPUs (AMD EPYC).", "Our DFT code, r²SCAN single point with band energies, 3 runs (8 atoms): from 9 s (75 k-points, bands at 3 k-points) to 16 s (75 k-points, bands at 49 k-points) on 4 vCPUs (AMD EPYC), summing to 34 s.", "Our DFT code, HSE06 single point (8 atoms, 75 k-points): 32 s on 16 vCPUs (AMD EPYC).", "Our DFT code, r²SCAN DFPT Γ-point phonons, permittivity and Born charges with their ground state (8 atoms, 75 k-points, further k-points of its own for the field's response): 28 s on 16 vCPUs (AMD EPYC).", "pydefect, finite-size charge corrections, 14 runs: 2 to 4 s each on 4 vCPUs (AMD EPYC), summing to 45 s.", "Its runs, timed or not, include those on the perfect crystal, and the semilocal search for the defect's structures."]}}